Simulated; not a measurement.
{"formula": "Y3Al5O12", "space_group": "Ia-3d", "property": "a dopant's or impurity's charge states, levels and formation energy", "of": {"defect": "Er on Al's site", "site": ["Al", "16a", 0, 0, 0]}, "series": ["Guests on Al's site in Y3Al5O12 (Ia-3d)", "Er on Al's site in different crystals"], "results": {"r²SCAN": {"method": {"name": "r²SCAN supercell at one k-point, searched from several starting structures in PBEsol, corrected for its size, and set against HSE06's band edges, with the energies of the states that are stable or nearly so from a larger supercell of 160 atoms, with the 4f electrons of Er held in the core, as many as Er³⁺ has", "program": "VASP 6.6.1 for the supercells and the alignment of the band edges, and our DFT code for the host's permittivities, gap in HSE06 and competing phases, with our own scripts for the search, the relaxations and the size correction", "known_error": "As it's run here, against 16 measured levels of s and p elements on a site (12 in Si or Ge), this method was 0.09 eV off on average, or 7% of the gap (34% at worst), where guessing mid-gap is 31% off. That passed our mark. It gave no value for 2 more. The tests of the method as it's run here weren't blind: the calculation, and our rules for which values count, were refined after results on those cases had been seen, though nothing was fitted to them. Any level at which the 4f shell of Er gains or loses an electron is missing, and so is any charge that needs one. Formation energies were checked only for 8 interstitial 3d metals in Si, and were 0.43 eV (16%) from measured ones on average, and mostly too low.", "formation_energies": "They are VASP's, all raised by 0.38 eV, which is our DFT code's difference from it on single points at a charge of 0, each with its own elements. That is because VASP's PAW files here are lighter. The codes' difference can change with the guest's valence and bonds, so at another charge most of that shift may not apply."}, "values": {"host_band_gap_in_HSE06_eV": 6.25, "stable_charges": [0], "transition_levels": [], "formation_energy_with_fermi_level_at_valence_band_top_eV": {"0": 1.0}, "formation_energy_with_fermi_level_in_mid_gap_eV": 1.0, "growth_for_these_energies": {"favours_the_defect": "most", "chemical_potentials_from_elements_at_0_K_eV": {"Er": -1.31, "Al": -0.2}, "in_equilibrium_with": ["solid ErAlO₃ from the Materials Project", "solid YAlO₃ from the Materials Project"]}}, "bader_charges": {"method": "Bader's partition of r²SCAN's density in our DFT code, on VASP's structures and spins, in units of e. They are usually much smaller than formal charges.", "by_the_cell's_charge": {"0": {"guest": 2.16, "atom_that_it_replaces": 2.61, "nearest_neighbours": [{"element": "O", "count": 6, "mean_charge": -1.56}]}}}, "second_code": {"method": "Our DFT code repeated the stable states in r²SCAN as single points on VASP's structures and spins, with its own PAW files and its own energies of the elements. It then searched each for a lower electronic state, with the spin free and the atoms held. The structures, the band edges, any change in a larger supercell and any hydrogen-like estimate are taken from the first calculation, so those aren't checked. For a localised carrier only the closed shell at its structure was repeated, since its energy is taken from that.", "formation_energy_from_the_elements_in_mid_gap": {"VASP_eV": -0.49, "dft_eV": -0.11, "difference_as_percent": 77.4}, "search_by_charge": {"0": "It found no state more than 0.05 eV lower."}}}, "HSE06": {"method": {"name": "HSE06 supercell at one k-point, with the atoms relaxed from where r²SCAN left them after a search in PBEsol, and corrected for its size, with r²SCAN's changes of energy in a larger supercell of 160 atoms, with the 4f electrons of Er held in the core, as many as Er³⁺ has", "program": "Our DFT code, after the semilocal runs in VASP 6.6.1, with our own scripts for the search, the relaxations and the size correction", "known_error": "As it's run here, against 18 measured levels of s and p elements on a site (13 in Si or Ge), this method was 0.08 eV off on average, or 9% of the gap (36% at worst), and mostly too high, where guessing mid-gap is 32% off. That passed our mark. The tests of the method as it's run here weren't blind: the calculation, and our rules for which values count, were refined after results on those cases had been seen, though nothing was fitted to them. Any level at which the 4f shell of Er gains or loses an electron is missing, and so is any charge that needs one."}, "values": {"host_band_gap_eV": 6.28, "stable_charges": null, "transition_levels": [{"charges": "+1/0", "above_valence_band_eV": null, "below_conduction_band_eV": null}]}}, "DD-RSH-CAM": {"method": {"name": "DD-RSH-CAM supercell at one k-point, with the atoms relaxed from where r²SCAN left them after a search in PBEsol, and corrected for its size, with r²SCAN's changes of energy in a larger supercell of 160 atoms, with the 4f electrons of Er held in the core, as many as Er³⁺ has", "program": "Our DFT code, after the semilocal runs in VASP 6.6.1, with our own scripts for the search, the relaxations and the size correction", "known_error": "As it's run here, against 16 measured levels of s and p elements on a site (13 in Si or Ge), this method was 0.10 eV off on average, or 10% of the gap (42% at worst), and mostly too high, where guessing mid-gap is 31% off. That passed our mark. It gave no value for 2 more. The tests of the method as it's run here weren't blind: the calculation, and our rules for which values count, were refined after results on those cases had been seen, though nothing was fitted to them. Any level at which the 4f shell of Er gains or loses an electron is missing, and so is any charge that needs one."}, "values": {"host_band_gap_eV": 8.08, "stable_charges": null, "transition_levels": [{"charges": "+1/0", "above_valence_band_eV": null, "below_conduction_band_eV": null}]}}}, "formation_energy_from_the_elements_in_mid_gap": {"about": "The guest comes from its element at 0 K, and any atom that it replaces returns to its own, so no compound limits their chemical potentials. The Fermi level is in the middle of HSE06's gap, and each method has its own lowest charge there. The elements have r²SCAN's structures and magnetic orders in each method, but for weak moments and moves worth under 0.05 eV, and any change that r²SCAN found in a larger supercell is added in each. Unless it's noted otherwise, the r²SCAN and rev-vdW-DF2 values are VASP's, shifted by our DFT code's difference from it on single points in r²SCAN. The HSE06 value comes from the same code and supercells as its levels, with no dispersion forces. The rev-vdW-DF2 value comes from single points in VASP on r²SCAN's structures and spins, at each charge within 0.5 eV of the lowest in r²SCAN. HSE06's and rev-vdW-DF2's formation energies haven't been checked against measurements. The shift of VASP's values is 0.38 eV upwards. The 4f electrons of Er are held in the core, in the metal too, which may move all these values alike by some tenths of an eV.", "r²SCAN": {"program": "VASP, shifted towards our DFT code", "charge": 0, "energy_eV": -0.11}, "HSE06": {"program": "our DFT code", "charge": 0, "energy_eV": -0.09, "by_charge_with_fermi_level_at_valence_band_top_eV": {"0": -0.09}}, "rev-vdW-DF2": {"program": "VASP, shifted towards our DFT code", "charge": 0, "energy_eV": 0.09}, "agreement": {"on_the_sign": "too near zero to tell", "spread_eV": 0.2}}, "explaining_quantities": {"about": "These are for the first supercell, and the charges that came out stable, except those whose energy is only an estimate. Each functional relaxes from the last one's structure, and stops once it's predicted to gain under 8 meV more (16 in r²SCAN, after its first step), so distances may be a few hundredths of an Å off its own minimum, or still the last one's. One k-point can split bonds that should be equal, by as much as 6% for a soft centre in a narrow gap, and so a splitting of that size doesn't show a real distortion. A guest's move off its site may be false too. Orbitals are Kohn–Sham ones at the supercell's one k-point, which misses the band edges, and count from that functional's own valence-band top with no correction for the cell's charge, so they aren't transition levels. The nearest atoms needn't all be bonded.", "host_band_edges_on_r²SCAN's_structure_with_the_mean_potentials_aligned": {"r²SCAN": {"valence_band_top_eV": 0.0, "conduction_band_bottom_eV": 5.12}, "HSE06": {"valence_band_top_eV": -0.83, "conduction_band_bottom_eV": 5.42}}, "host_static_permittivity_in_r²SCAN_principal_values": [11.2, 11.2, 11.2], "r²SCAN": {"moments_and_shares": "within VASP's atomic spheres", "nearest_atoms_of_the_replaced_atom_Å": {"O": [1.92, 1.92, 1.92, 1.92, 1.92, 1.92]}, "by_charge": {"+1": {"is_settled": false, "nearest_atoms_Å": {"O": [2.15, 2.16, 2.16, 2.17, 2.18, 2.22]}, "guest_off_its_site_Å": 0.05, "largest_move_of_a_host_atom_Å": 0.37, "percent_of_the_trapped_carrier_on_the_guest": 1}, "0": {"nearest_atoms_Å": {"O": [2.17, 2.17, 2.17, 2.17, 2.17, 2.17]}, "guest_off_its_site_Å": 0.0, "largest_move_of_a_host_atom_Å": 0.26, "the_cell's_moment_μB": 0, "highest_filled_orbital": {"eV": -0.07, "percent_on_the_guest": 3}, "lowest_empty_orbital": {"eV": 5.36, "percent_on_the_guest": 0}}}}, "HSE06": {"moments_and_shares": "Hirshfeld's and Voronoi's, in our DFT code", "nearest_atoms_of_the_replaced_atom_Å": {"O": [1.93, 1.93, 1.92, 1.93, 1.93, 1.93]}, "by_charge": {"+1": {"is_settled": false, "nearest_atoms_Å": {"O": [2.17, 2.18, 2.18, 2.19, 2.2, 2.23]}, "guest_off_its_site_Å": 0.06, "largest_move_of_a_host_atom_Å": 0.38, "the_cell's_moment_μB": 1, "moment_on_the_guest_μB": 0.0, "highest_filled_orbital": {"eV": -0.12, "percent_on_the_guest": 0}, "lowest_empty_orbital": {"eV": 1.83, "percent_on_the_guest": 0}}, "0": {"is_settled": false, "nearest_atoms_Å": {"O": [2.18, 2.18, 2.18, 2.18, 2.18, 2.18]}, "guest_off_its_site_Å": 0.0, "largest_move_of_a_host_atom_Å": 0.26, "the_cell's_moment_μB": 0, "highest_filled_orbital": {"eV": -0.08, "percent_on_the_guest": 1}, "lowest_empty_orbital": {"eV": 6.53, "percent_on_the_guest": 0}}}}, "DD-RSH-CAM": {"moments_and_shares": "Hirshfeld's and Voronoi's, in our DFT code", "nearest_atoms_of_the_replaced_atom_Å": {"O": [1.92, 1.92, 1.92, 1.92, 1.92, 1.92]}, "by_charge": {"+2": {"is_settled": false, "nearest_atoms_Å": {"O": [2.07, 2.09, 2.16, 2.19, 2.2, 2.3]}, "guest_off_its_site_Å": 0.35, "largest_move_of_a_host_atom_Å": 1.05, "the_cell's_moment_μB": 0, "highest_filled_orbital": {"eV": -0.14, "percent_on_the_guest": 0}, "lowest_empty_orbital": {"eV": 7.39, "percent_on_the_guest": 2}}, "+1": {"is_settled": false, "nearest_atoms_Å": {"O": [2.17, 2.18, 2.18, 2.18, 2.19, 2.24]}, "guest_off_its_site_Å": 0.06, "largest_move_of_a_host_atom_Å": 0.4, "the_cell's_moment_μB": 1, "moment_on_the_guest_μB": 0.0, "highest_filled_orbital": {"eV": -0.1, "percent_on_the_guest": 1}, "lowest_empty_orbital": {"eV": 4.31, "percent_on_the_guest": 0}}, "0": {"is_settled": false, "nearest_atoms_Å": {"O": [2.19, 2.19, 2.19, 2.19, 2.19, 2.19]}, "guest_off_its_site_Å": 0.0, "largest_move_of_a_host_atom_Å": 0.28, "the_cell's_moment_μB": 0, "highest_filled_orbital": {"eV": -0.09, "percent_on_the_guest": 1}, "lowest_empty_orbital": {"eV": 8.34, "percent_on_the_guest": 0}}}}}, "structure": {"host": {"relaxed_in": "r²SCAN", "relaxed_by": "our DFT code", "cell": {"a": 12.01}, "sites": [["Y", "24c", 0.125, 0, 0.25], ["Al", "16a", 0, 0, 0], ["Al", "24d", 0.375, 0, 0.25], ["O", "96h", 0.0307, 0.0504, 0.649]], "starting_structure": "a measured one from the Crystallography Open Database"}, "defect_in_r²SCAN": {"supercell_vectors_Å": [[6.005, 6.005, -6.005], [6.005, 6.005, 6.005], [6.005, -6.005, -6.005]], "the_16_nearest_atoms_from_the_guest_by_charge_Å": {"+1, not settled": [["O", 1.97, -0.37, 0.78], ["O", -2.0, 0.39, -0.7], ["O", -0.75, -1.98, 0.4], ["O", -0.43, 0.73, 1.99], ["O", 0.28, -0.79, -2.01], ["O", 0.8, 2.06, -0.25], ["Al", 1.47, -0.04, -3.07], ["Y", 1.47, 0.01, 3.08], ["Y", -0.18, 3.03, 1.57], ["Al", 0.01, 3.09, -1.47], ["Y", -3.08, -1.5, 0.03], ["Al", 3.07, -1.53, 0.06], ["Y", 3.1, 1.49, 0.07], ["Y", -1.58, 0.01, -3.05], ["Y", -0.08, -3.12, -1.46], ["Al", -0.05, -3.1, 1.55]], "0": [["O", 0.37, -0.75, -2.0], ["O", -2.0, 0.37, -0.75], ["O", 2.0, -0.37, 0.75], ["O", 0.75, 2.0, -0.37], ["O", -0.37, 0.75, 2.0], ["O", -0.75, -2.0, 0.37], ["Y", -1.52, -0.04, -3.07], ["Y", 3.07, 1.52, 0.04], ["Y", 0.04, 3.08, 1.52], ["Y", -3.07, -1.52, -0.04], ["Y", -0.04, -3.07, -1.52], ["Y", 1.52, 0.04, 3.08], ["Al", 3.1, -1.52, 0.02], ["Al", 1.52, -0.02, -3.1], ["Al", 0.01, 3.1, -1.52], ["Al", -1.52, 0.02, 3.1]]}}}, "notes": {"on all the methods": ["Charges from +2 to −2 were calculated, in a supercell of 80 atoms whose images lie 10.4 Å apart. There, at one mean-value k-point, away from Γ, VASP relaxed 51 defect structures with PBEsol, and then, with r²SCAN, the best at each charge that the defect held. A relaxation stops, often at its first step in the second functional, once it is predicted to gain under 4 meV more in the first or 8 meV in the second (16 after its first step), and that gain is counted. One that runs out of steps may have up to 50 meV left. The size correction (after Kumagai and Oba) uses a static permittivity of 11.2. Of the structures in PBEsol, 4 began from random distortions on the reported site, at a charge of 0. Where PBEsol left other forms near the best there, the lowest few were relaxed in r²SCAN too. That stage found no clearly lower state that is counted. Each of two sites of Al had its own search through the charges. The numbers here are for the site Al1, on which the defect costs least in r²SCAN, to within 0.1 eV, in mid-gap.", "The 4f electrons of Er are held in the core, so any band edge, level or trapping that they would bring is left out.", "The levels on the other site are only for information, and are from r²SCAN's energies in the first supercell, counted from HSE06's valence-band top. On Al2 it costs 1.29 eV more in mid-gap, and has (+3/+1) unsettled at 0.01 eV; (+1/0) at 1.08 eV.", "An electron that might trap itself beside it wasn't sought.", "Only the nearest neighbours are listed, so longer bonds may be left out.", "An element's sites are numbered in the order in which the structure lists them.", "Every value leaves out spin–orbit coupling, which in r²SCAN hardly changes the host's gap.", "The host was relaxed with its symmetry kept. On a coarser k-mesh that both codes took, VASP's gap with the supercell's PAW files differs from our DFT code's in HSE06 by +0.012 eV (+0.2%).", "DD-RSH-CAM's share of exact exchange comes from the electronic permittivity in r²SCAN, and wasn't made self-consistent. Fitted to the screening in the random-phase approximation on r²SCAN's bands, its inverse range is 1.45 Å⁻¹.", "The search can still miss a lower structure. In 91 settled defects of a random sample, twelve further random starting structures at each charge that they held lowered the least energy at some Fermi level by over 0.1 eV in 11, in r²SCAN's first supercell. The median of those falls was 0.4 eV (17% of the gap), and the largest 1.9 eV. Counting unstable charges too, 27 of 424 states fell by over 0.1 eV. This record's values include no such further random structures.", "To scale any error here, 0.1 eV is 1.6% of this crystal's gap in HSE06. The tests and other runs of ours that the methods' notes cite mostly used earlier builds of the programs."], "on r²SCAN": ["Aligned by the mean electrostatic potential, HSE06's valence-band top lies 0.83 eV below r²SCAN's, and its conduction-band bottom 0.31 eV above r²SCAN's, whose gap is 5.12 eV with the supercell's settings. Unless it is said below, a deep level stays put while those edges move, so its depth changes by that edge's shift.", "With r²SCAN, VASP also relaxed the states that are stable or nearly so in a larger supercell, of 160 atoms whose images lie 12.0 Å apart, and corrected them likewise. That changed their energies by +0.09 eV at +1 with the hole trapped and −0.05 eV at 0. The results include those changes, while the structures and the relaxation that follows a capture are the first cell's. Any other charge takes the change of the nearest one that was repeated without a trapped carrier. Counting from the valence-band top, the first cell alone gave (+1/0) at 0.90 eV. Not all of that is settled. A still larger cell might move (+1/0) by up to as much again, either way.", "At a charge of 0, it has 6 O at 2.17 Å, where Al had 6 O at 1.92 Å. At a charge of +1 the defect has the localised hole. It is shared by two O, which close from 2.73 to 2.34 Å and hold 48% and 35% of its orbital.", "The following capture's numbers are only for information, and aren't settled, since the energy of one of its two charges isn't. At a charge of +1 the defect can capture an electron from the conduction-band bottom, which frees 5.50 eV. The atoms then move, by 3.0 amu^½ Å in mass-weighted distance, and give 1.58 eV to phonons, so the emission peaks at 3.91 eV. Of that relaxation, 0.40 eV is the correction for the cell's size, mostly for the ions' polarisation beyond it. The motion and its forces are only those within the cell. By the forces that set off that motion, the phonons' mean energy is 62 meV, and so the Huang–Rhys factor is 25. That makes the band 0.74 eV wide at half its height in the cold, and 0.81 eV at 300 K. The two states' parabolas cross 2.4 eV up, which is the classical barrier to capture without light. Any error in HSE06's gap passes into these energies.", "A hole traps itself beside it by 0.76 eV, and in the perfect crystal by 0.66 eV, so the defect hardly binds it, and the energy and levels at a charge of +1 aren't counted.", "These numbers aren't settled, and are only for information. With the Fermi level at the valence-band top, the formation energy came out at 1.27 eV at a charge of +2 and 0.24 eV at +1. A localised carrier's energy is from an orbital of the distorted cell without it, and moves with its band edge from r²SCAN to HSE06. Counted from the valence-band top, the runs put the level (+1/0) at 0.76 eV.", "O₂ is taken as no richer than at 1000 K and 1 bar, and all else is at 0 K.", "The supercell's shape and volume were held, and the strain around this Er reaches its images, so the formation energies may be too high or too low.", "HSE06 often makes so wide a gap too narrow, by a few tenths of an eV or, in the widest, by over 2 eV, so levels may lie further from one edge or both than is given, and one just inside the true gap may be missed. The edges' error also passes into the formation energies of charged states, and of those with a shallow or localised carrier.", "The chemical potentials rest on energies at 0 K in r²SCAN, by our DFT code, of the elements, the host and any competing phases, each relaxed within its symmetry and searched for lower magnetic states in small cells. Those phases were picked from lists of known and predicted crystals by earlier calculations and learned potentials' estimates, so one may have been missed. Unmeasured cells that seem to be only the host with a little of the guest weren't counted.", "The formation energy depends only on the difference between the two chemical potentials, and other pairs may give the same.", "The potentials depend on a compound of which our lists have no measured structure. If it isn't really so stable, the defect would usually cost less.", "In our DFT code's runs too the 4f electrons of Er were held in the core, which can put a potential that is counted from the metal some tenths of an eV off."], "on HSE06": ["Our DFT code then relaxed the perfect cell and three of the defect's structures in HSE06, on the same lattice. The perfect cell's atoms moved by up to 0.01 Å, which gained 0.02 eV, and the defect's structures were given the same moves beforehand. The valence-band top and the gap of 6.28 eV are HSE06's by our DFT code for the crystal's own cell, whose atoms were relaxed likewise, but on a k-mesh and with its symmetry kept. That widened the gap by 0.03 eV.", "The study in r²SCAN has these doubts. A hole traps itself beside it by 0.76 eV, and in the perfect crystal by 0.66 eV, so the defect hardly binds it, and the energy and levels at a charge of +1 aren't counted. The hybrid started only from its structures, so a level beside a charge of +1 isn't settled here either.", "At each structure's end our DFT code searched for a lower electronic state, with the net spin free. The atoms were held in that search, so it can miss a state that is lower only once they have moved. For the states that count it found none more than 0.03 eV lower.", "With r²SCAN, VASP also relaxed the states that are stable or nearly so in a larger supercell, of 160 atoms whose images lie 12.0 Å apart, and corrected them likewise. That changed their energies by +0.09 eV at +1 and −0.05 eV at 0. HSE06 wasn't run in that cell, and its energies at those charges are given the same changes. A still larger cell might move a level by up to as much again, either way. Any other charge takes the change of the nearest one that was repeated without a trapped carrier. Where its own hole is spread and not trapped, that state takes the change of the one without it.", "As the Fermi level rises through the gap, the defect's charge seems to go from +1 to 0. (+1/0) isn't settled, and came out 0.22 eV above the valence-band top and 6.06 eV below the conduction-band bottom. No negative state was found to be stable in the gap.", "Counting from the valence-band top, the study from r²SCAN's energies, in HSE06's gap of 6.25 eV on r²SCAN's structure, has (+1/0) at 0.76 eV. That study's energy at a charge of +1 isn't plain r²SCAN's, whose self-interaction tends to spread a carrier. The trapped hole's energy is taken from its orbital, as calculated in the same structure without that carrier. Not all of that study's levels are settled.", "At a charge of 0, it has 6 O at 2.18 Å, where Al had 6 O at 1.93 Å. At a charge of +1, with one unpaired electron and 85% of the atoms' spin on two O, it has 6 O at 2.17 to 2.23 Å, where Al had 6 O at 1.93 Å.", "At a charge of +2 it can rearrange, but the best such structure that was found misses being stable by 0.30 eV where it comes nearest: it has 6 O at 2.06 to 2.30 Å, where Al had 6 O at 1.93 Å, and lies 0.4 Å off the site, and one O atom has moved 1.0 Å off its site, and two O have formed a bond of 1.46 Å.", "The defect's own relaxation in HSE06 gained 0.05 eV at +2, 0.03 eV at +1 and 0.01 eV at 0. With self-interaction taken out, the study in r²SCAN traps a hole 0.76 eV from the valence-band top, at a charge of +1. Methods can differ by half an eV or more on such a carrier, even on one structure.", "The following capture's numbers are only for information, and aren't settled, since its level isn't. At a charge of +1 the defect can capture an electron from the conduction-band bottom, which frees 6.06 eV. Of that relaxation, 0.32 eV is the correction for the cell's size, mostly for the ions' polarisation beyond it. The motion and its forces are only those within the cell. By the forces that set off that motion, the phonons' mean energy is 64 meV, and so the Huang–Rhys factor is 26. That makes the band 0.76 eV wide at half its height in the cold, and 0.83 eV at 300 K. The two states' parabolas cross 3.0 eV up, which is the classical barrier to capture without light. Any error in HSE06's gap passes into these energies.", "HSE06 often makes so wide a gap too narrow, by a few tenths of an eV or, in the widest, by over 2 eV, so levels may lie further from one edge or both than is given, and one just inside the true gap may be missed.", "The search can miss holes that are trapped on separate anions, and the hybrid was given a further start for them only where its notes say so, on one choice of atoms. So a state with several holes may lie lower than any here, by some tenths of an eV or more, which would move or add levels on the valence band's side."], "on DD-RSH-CAM": ["Our DFT code then relaxed the perfect cell and three of the defect's structures in DD-RSH-CAM, on the same lattice. The perfect cell's atoms moved by up to 0.02 Å, which gained 0.08 eV, and the defect's structures were given the same moves beforehand. The valence-band top and the gap of 8.08 eV are DD-RSH-CAM's by our DFT code for the crystal's own cell, whose atoms were relaxed likewise, but on a k-mesh and with its symmetry kept. That widened the gap by 0.01 eV. DD-RSH-CAM's share of exact exchange falls from 100% at short range to 29% at long range, which is the inverse of the crystal's electronic permittivity, and is half way between at 0.3 Å.", "The study in r²SCAN has these doubts. A hole traps itself beside it by 0.76 eV, and in the perfect crystal by 0.66 eV, so the defect hardly binds it, and the energy and levels at a charge of +1 aren't counted. The hybrid started only from its structures, so a level beside a charge of +1 isn't settled here either.", "At a charge of +2, some of the holes are in a bond between the host's own O atoms. In DD-RSH-CAM the lowest such bond that we found in the perfect crystal, calculated likewise, has its own level (+2/0) 1.56 eV above the valence-band top. The defect's state in DD-RSH-CAM lies 0.85 eV higher than it would with such holes in such bonds far away (by that bond's energy in the first supercell), so they are taken as the host's, and that method counts no charge from +2 up. Whether a charge more positive than +1 is stable isn't known.", "At each structure's end our DFT code searched for a lower electronic state, with the net spin free. The atoms were held in that search, so it can miss a state that is lower only once they have moved. For the states that count it found none more than 0.03 eV lower.", "With r²SCAN, VASP also relaxed the states that are stable or nearly so in a larger supercell, of 160 atoms whose images lie 12.0 Å apart, and corrected them likewise. That changed their energies by +0.09 eV at +1 and −0.05 eV at 0. DD-RSH-CAM wasn't run in that cell, and its energies at those charges are given the same changes. A still larger cell might move a level by up to as much again, either way. Any other charge takes the change of the nearest one that was repeated without a trapped carrier. Where its own hole is spread and not trapped, that state takes the change of the one without it.", "As the Fermi level rises through the gap, the defect's charge seems to go from +2 to +1, then 0. (+2/+1) isn't settled, and came out 0.88 eV above the valence-band top and 7.20 eV below the conduction-band bottom. (+1/0) isn't settled, and came out 1.44 eV above the valence-band top and 6.64 eV below the conduction-band bottom. No negative state was found to be stable in the gap.", "Counting from the valence-band top, the study from r²SCAN's energies, in HSE06's gap of 6.3 eV, has (+1/0) at 0.76 eV. That puts (+1/0) 5.50 eV below HSE06's conduction-band bottom. That study's energy at a charge of +1 isn't plain r²SCAN's, whose self-interaction tends to spread a carrier. The trapped hole's energy is taken from its orbital, as calculated in the same structure without that carrier. Not all of that study's levels are settled.", "At a charge of 0, it has 6 O at 2.19 Å, where Al had 6 O at 1.92 Å. At a charge of +1, with one unpaired electron and 68% of the atoms' spin on one O, it has 6 O at 2.17 to 2.24 Å, where Al had 6 O at 1.92 Å. At a charge of +2, it has 6 O at 2.07 to 2.30 Å, where Al had 6 O at 1.92 Å, and lies 0.4 Å off the site, and one O atom has moved 1.0 Å off its site, and two O have formed a bond of 1.44 Å.", "The defect's own relaxation in DD-RSH-CAM gained 0.11 eV at +2, 0.09 eV at +1 and 0.03 eV at 0. With self-interaction taken out, the study in r²SCAN traps a hole 0.76 eV from the valence-band top, at a charge of +1. Methods can differ by half an eV or more on such a carrier, even on one structure.", "The following capture's numbers are only for information, and aren't settled, since its level isn't. At a charge of +1 the defect can capture an electron from the conduction-band bottom, which frees 6.64 eV. The atoms then move, by 3.5 amu^½ Å in mass-weighted distance, and give 1.84 eV to phonons, so the emission peaks at 4.79 eV. Of that relaxation, 0.32 eV is the correction for the cell's size, mostly for the ions' polarisation beyond it. The motion and its forces are only those within the cell. By the forces that set off that motion, the phonons' mean energy is 66 meV, and so the Huang–Rhys factor is 28. That makes the band 0.82 eV wide at half its height in the cold, and 0.89 eV at 300 K. The two states' parabolas cross 3.1 eV up, which is the classical barrier to capture without light. Any error in DD-RSH-CAM's gap passes into these energies.", "In our tests on oxides of Zn, Cd or main-group metals, DD-RSH-CAM's gap was usually wider than the measured one, in nine of them by 0.7 eV on average. So this gap may be too wide, and levels may lie nearer one edge or both than is given.", "The search can miss holes that are trapped on separate anions, and the hybrid was given a further start for them only where its notes say so, on one choice of atoms. So a state with several holes may lie lower than any here, by some tenths of an eV or more, which would move or add levels on the valence band's side.", "This Er has no valence electron left to give once the defect's charge is 0, so at +2 the further holes are on the host's atoms."]}, "run_times": ["HSE06 single point, with a search for lower states, in our DFT code, 2 runs (80 atoms): 205 to 236 s each on 8 vCPUs (AMD EPYC, Intel Xeon).", "HSE06 relaxation, with a search for lower states, in our DFT code, 4 runs (80 atoms): 130 to 1,693 s each on 8 vCPUs (AMD EPYC, Intel Xeon).", "HSE06 band edges of the host in our DFT code (80 atoms): 66 s on 16 vCPUs (AMD EPYC).", "HSE06 relaxation of the host's own cell in our DFT code (80 atoms): 94 s on 8 vCPUs (AMD EPYC).", "HSE06 band edges of the host in our DFT code (80 atoms): 434 s on 8 vCPUs (Intel Xeon).", "DD-RSH-CAM single point, with a search for lower states, in our DFT code, 2 runs (80 atoms): 188 to 325 s each on 8 vCPUs (AMD EPYC).", "DD-RSH-CAM relaxation, with a search for lower states, in our DFT code, 4 runs (80 atoms): 237 to 1,323 s each on 8 vCPUs (AMD EPYC, Intel Xeon).", "DD-RSH-CAM band edges of the host in our DFT code (80 atoms): 80 s on 16 vCPUs (AMD EPYC).", "DD-RSH-CAM relaxation of the host's own cell in our DFT code (80 atoms): 570 s on 8 vCPUs (Intel Xeon).", "DD-RSH-CAM band edges of the host in our DFT code (80 atoms): 540 s on 8 vCPUs (Intel Xeon).", "HSE06 single point of a reference in our DFT code, 2 runs (1 to 2 atoms): 11 to 30 s each on 8 vCPUs (AMD EPYC).", "r²SCAN single point, with a search for lower states, in our DFT code, 3 runs (80 atoms): 51 to 131 s each on 8 vCPUs (AMD EPYC, Intel Xeon).", "r²SCAN single point of a reference in our DFT code, 2 runs (1 to 2 atoms): 3 to 5 s each on 8 vCPUs (AMD EPYC)."]}